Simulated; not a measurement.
{"formula": "GeAsP", "space_group": "P1", "property": "band gap", "method": {"name": "HSE06, without phonons or spin–orbit coupling, but for the values that name the coupling", "program": "dft", "known_error": "In our tests on 150 semiconductors to which it gave 1 to 4 eV, HSE06 missed the measured gap by 0.3 eV on average, and was up to about 1 eV too narrow in ionic ones."}, "notes": ["HSE06's band edges were sought on its k-mesh, at points where the ground state's bands lie at or near their edges, and where its own levels pointed to a narrower gap. So a place that symmetry doesn't fix is usually taken from those bands, and is only rough.", "Coordinates of k are in the reciprocal axes of the conventional cell."], "values": {"band_gap_eV": 1.37, "gap_type": "indirect", "valence_top_at": "Γ", "conduction_bottom_at": "near k = (0.18, 0.15, −0.66)", "least_direct_gap_eV": 1.7, "least_direct_gap_at": "near k = (0.24, −0.24, 0.04)", "band_gap_with_spin_orbit_eV": 1.35}, "structure": {"cell": {"a": 4.947, "b": 5.004, "c": 6.799, "alpha": 108.84, "beta": 111.15, "gamma": 91.57}, "sites": [["Ge", "1a", 0, 0, 0], ["Ge", "1a", 0.4585, 0.9395, 0.2764], ["As", "1a", 0.6772, 0.6369, 0.0383], ["As", "1a", 0.7731, 0.404, 0.5386], ["P", "1a", 0.4118, 0.7076, 0.5156], ["P", "1a", 0.9799, 0.4349, 0.2819]], "relaxed_in": "r²SCAN+rVV10", "starting_structure": "a calculated one from the Alexandria database"}, "ground_state": {"method": "r²SCAN+rVV10", "program": "dft", "energy_above_hull_meV_per_atom": 132, "band_gap_eV": 1.01, "magnetic_order": "none"}, "notes_on_the_results": {"notes": ["The gap with spin–orbit coupling is HSE06's, less the 0.02 eV that the coupling takes from the gap in r²SCAN on this structure."]}, "run_times": {"this_property": ["HSE06 single point with band energies (6 atoms, 120 k-points, bands at 12 k-points): 36 s on 16 vCPUs (Intel Xeon).", "r²SCAN single point, 2 runs (6 atoms): 9 s (72 k-points) and 28 s (300 k-points) on 4 vCPUs (Intel Xeon).", "r²SCAN single point with band energies (6 atoms, 72 k-points, bands at 260 k-points): 5 s on 16 vCPUs (AMD EPYC).", "r²SCAN single point with band energies, 2 runs (6 atoms, 72 k-points): 13 s (bands at 30 k-points) and 16 s (bands at 82 k-points) on 4 vCPUs (Intel Xeon).", "r²SCAN+SOC single point with band energies (6 atoms, 72 k-points, with a search for the band edges over many further k-points): 51 s on 16 vCPUs (Intel Xeon).", "Together these used 29 vCPU-minutes.", "Of these, the runs added for a study of the band edges with spin–orbit coupling (methods run: r²SCAN, r²SCAN+SOC) used 19 vCPU-minutes.", "A calculation may also rest on runs that weren't added for it."]}}